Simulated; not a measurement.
{"property": "capture of carriers at a defect's level", "host": "wurtzite AlN", "formula": "AlN", "space_group": "P6_3mc", "defect": "Sb on a site of N", "symbol": "Sb_N", "level": "(+6/+5)", "series": ["Capture at the levels of Sb_N in wurtzite AlN", "Capture at the (+6/+5) level of Sb_N in wurtzite AlN, alone and with a neighbouring defect", "Capture at the (+6/+5) level of defects on a site of N in wurtzite AlN", "Capture at the (+6/+5) level of Sb on an anion's site, in several hosts"], "method": "Every value is calculated by DFT, and not measured, in our plane-wave PAW DFT code. Each is under its method's name: the screened hybrid HSE06; DD-r²SCAN, which is r²SCAN with a share of 1/ε∞ = 0.236 of unscreened exact exchange; the middle-range hybrid HISS; or plain r²SCAN, whose gap is too narrow. The cell has 160 sites, on r²SCAN's lattice, with one mean-value k-point and smooth cutoffs centred on 480 eV (HSE06 and HISS) and 510 eV (DD-r²SCAN and r²SCAN). Each charge's start came from a search of many sites, shapes and spins in r²SCAN and HSE06. HSE06 relaxed those starts. To find two states that a downhill path joins, one charge's structure is then given the other charge and relaxed. Each method relaxed both states at those spins, and followed each along the line through the minima, with closed shells kept unpolarised. Lower electronic states were searched for at both minima's structures, and not at the other points. The points take a looser SCF tolerance than the default, which moved a test's energy by under 0.2 meV. Where the carrier leaves its orbital on the defect, the difference of the two curves is extended as a straight line. Levels have Kumagai and Oba's correction (Phys. Rev. B 89, 195205), and count from that method's own band edges. The ions beyond the cell are added, as a second vibration that a point charge displaces, to the relaxation energies, Huang–Rhys factors, light, barriers and cross-sections. Cross-sections follow Alkauskas, Yan and Van de Walle (Phys. Rev. B 90, 075202), on each method's anharmonic curves. All take HSE06's electron–phonon coupling with the bands within 26 meV of the edge, uncorrected for the cell's charge, and a point charge's Sommerfeld factor at HSE06's harmonic mean mass. That analysis is by our own code. There is no spin–orbit coupling, dispersion term, vibrational entropy or narrowing of the gap by vibrations.", "lab_check": {"result": "This kind missed most of the marks that were set before it was compared with measurements. Only its levels passed. The figures are HSE06's, mostly for Si, Ge and GaN, and no gate oxide or silicon nitride was checked.", "levels": "Passed in HSE06 and DD-r²SCAN, and missed in the other two. 55 of 57 were found, and missed by 0.13 eV on average (10% of the gap), and by up to 0.67. DD-r²SCAN's missed by 0.13, HISS's by 0.18 and r²SCAN's by 0.28. Differences within a host missed by 0.14 eV, which is 90% of their mean size, though those over 0.2 eV had the right sign in 93% of pairs. The only three in oxides (Ga₂O₃ and ZnO) were all about 0.4 eV too shallow (34 to 71% of their depth). HSE06's gaps of GaN and AlN are 8% too narrow, and the other hybrids' 5 to 16% too wide. Oxides' gaps may be further off.", "relaxation_energies": "Missed. 20 were too large by 0.17 eV on average (53% of the measured mean), as an offset and not a factor, and the other hybrids' were larger still. In GaN about 0.07 eV of that comes from how the measured ones are defined. Changes within a host were good to 28%, and those over 0.1 eV had the right sign in 96% of pairs. Ten phonon energies were 37% too low, largely as they leave out the ions beyond the cell.", "light": "Missed. All 16 energies were too low, by 0.45 eV on average (17%; DD-r²SCAN's missed by 12% and HISS's by 11%) and by up to 1.3 in ZnO, though changes over 0.2 eV within a host all had the right sign. Ten widths in GaN were within 11% on average, but their order was unreliable.", "cross_sections": "Missed badly. 30 of 44 got a value. The 16 that release under three times their relaxation energy were off by a median factor of 10, and by up to 10⁵. The other 14 were off by a median factor of about 6,000, and by up to 10¹⁰ or more, nearly all too low, as were all 7 at attractive centres.", "barriers": "Missed. The cross-sections' own had a value for only 11, which missed by 0.02 eV on average, or as much as their size. Of the 16 classical barriers on the curves, 8 were under 0.1 eV, and the rest were 0.12 to 2.3 eV. So a high barrier or a small cross-section here doesn't show that the real capture is slow."}, "known_error": "A random sample, of 69 levels of 25 defects, was repeated in HSE06 in a cell about twice as large, at one k-point. In gaps over 2 eV the levels moved by 0.3% of the gap on average, the relaxation energies by 1.5% of their mean and the barriers by 5% of theirs. In narrower gaps those were 1.3%, 7% and 27%, the last mostly in a few cases. Cross-sections typically moved under twofold, but at worst by over 10⁵ (in Ge). By the later, fuller set of those repeats, about one in nine distances between the minima, and one in seven Huang–Rhys factors, moved by 10% or more. Searching 26 crossings in all coordinates changed their barriers by about 20% of their mean, and lowered 5 by over 0.1 eV. In a small cell, VASP's HSE06 repeated 172 sums of the two relaxation energies to 0.3% of their mean in the wider gaps, and to 0.5% in the narrower. In one more it ended in another electronic state, and was 55% higher. A barrier that rests on an extended curve is rough. Searching 47 defects again, with three times the random moves, found a state that was over 0.1 eV lower at 5 of their 154 stable charges (3%), all in oxides.", "definitions": "Q is the mass-weighted distance along the straight line from the higher charge's minimum (x = 0) to the lower's (x = 1). A charge's relaxation energy is its energy at the other's structure above its own minimum. Its phonon energy is from the cell's curvature along Q about that minimum, and its Huang–Rhys factor counts the phonons in its relaxation. A barrier on the curves is the least classical energy at which the two states meet, with the carrier at its band's edge. Tunnelling or a crossing off the line can make a real activation energy far lower, and a repulsive centre's field adds to it. Marcus's is (released − λ)²/4λ, for the mean relaxation energy λ, where the two are within twofold. A capture is inverted if it releases more than the final charge's relaxation energy. Light's energies are vertical ones, between the level and that band's edge. They're given where they lie in the gap and both charges keep the carrier on the defect, and don't show that it glows. A width is at half height, for a Gaussian. It takes one vibration along the line for all those in the cell, and so is narrower than they would give wherever soft and stiff ones both take part. A cross-section is for direct capture by many phonons alone, into one final structure, and is the coefficient over √(3kT/m), with the density-of-states mass. It leaves out capture through excited or hydrogen-like states, other vibrations, Auger capture and light, so a real one can be far larger. The carrier is taken to be in its band, though many oxides trap holes by themselves. A host's atom between the sites, with an empty site beside it, has sometimes just swung aside by about 1 Å, with its bonds whole. A small v is a vacancy.", "notes_with_values_in_HSE06_unless_they_name_another_method": ["Some of these results are doubtful; see the notes after them."], "band_gap_eV": {"HSE06": 5.59, "DD-r²SCAN": 6.65, "HISS": 6.62, "r²SCAN": 4.91}, "level_above_valence_band_eV": {"HSE06": 0.83, "DD-r²SCAN": 1.29, "HISS": 1.37, "r²SCAN": 0.18}, "distance_between_the_minima_u½Å": {"HSE06": 2.87, "DD-r²SCAN": 2.96, "HISS": 2.96, "r²SCAN": 2.94}, "longest_move_of_an_atom_Å": {"HSE06": 0.22, "DD-r²SCAN": 0.22, "HISS": 0.22, "r²SCAN": 0.22}, "part_of_each_relaxation_energy_from_ions_beyond_the_cell_eV": 0.2, "states": [{"charge": 6, "net_spin_μB": 0, "structure_in_HSE06": "One Al lies between the sites, with 5 N at 1.84 to 2.22 Å and 5 Al at 2.37 to 2.63 Å. One Sb lies 0.85 Å from a 4-fold site of Al, with 3 N at 2.07 to 2.10 Å and 1 Al at 2.66 Å. A 4-fold site of N is empty, 3.72 Å from the Al and 1.29 Å from the Sb. Those two atoms are 2.66 Å apart. Of the host's other atoms, these have drawn together: Al–N from 3.08 to 2.24 Å, Al–Al from 3.07 to 2.57 Å, Al–Al from 3.07 to 2.57 Å and N–Al from 3.08 to 2.03 Å. Of the host's other atoms, these have drawn apart: Al–N from 1.90 to 2.87 Å.", "relaxation_energy_eV": {"HSE06": 1.05, "DD-r²SCAN": 1.12, "HISS": 1.17, "r²SCAN": 1.0}, "phonon_energy_meV": {"HSE06": 31, "DD-r²SCAN": 31, "HISS": 31, "r²SCAN": 29}, "Huang_Rhys_factor": {"HSE06": 30.0, "DD-r²SCAN": 31.0, "HISS": 33.0, "r²SCAN": 29.0}}, {"charge": 5, "net_spin_μB": 1, "structure_in_HSE06": "One Al lies between the sites, with 5 N at 1.84 to 2.08 Å and 4 Al at 2.37 to 2.54 Å. One Sb lies between the sites, with 4 N at 2.13 to 2.74 Å and 1 Al at 2.67 Å. A 4-fold site of N is empty, 3.56 Å from the Al and 1.06 Å from the Sb. A 4-fold site of Al is empty, 1.69 Å from the Al and 1.00 Å from the Sb. The two empty sites are 1.89 Å apart. Those two atoms are 2.67 Å apart. Of the host's other atoms, these have drawn together: Al–N from 3.08 to 2.24 Å, Al–Al from 3.07 to 2.56 Å, Al–Al from 3.07 to 2.56 Å and N–Al from 3.08 to 2.02 Å. Of the host's other atoms, these have drawn apart: Al–N from 1.90 to 2.91 Å.", "relaxation_energy_eV": {"HSE06": 1.11, "DD-r²SCAN": 1.17, "HISS": 1.21, "r²SCAN": 1.08}, "phonon_energy_meV": {"HSE06": 30, "DD-r²SCAN": 30, "HISS": 31, "r²SCAN": 29}, "Huang_Rhys_factor": {"HSE06": 32.0, "DD-r²SCAN": 34.0, "HISS": 34.0, "r²SCAN": 32.0}}], "electron_capture": {"reaction": "Sb_N(+6) + e⁻ → Sb_N(+5)", "centre": "attractive", "energy_released_eV": {"HSE06": 4.77, "DD-r²SCAN": 5.35, "HISS": 5.25, "r²SCAN": 4.72}, "barrier_rests_on_an_extended_curve_in": "HSE06, DD-r²SCAN, HISS and r²SCAN", "barrier_on_the_curves_eV": {"HSE06": "over 2.5", "DD-r²SCAN": "over 2.5", "HISS": "over 2.5", "r²SCAN": "over 2.5"}, "Marcus's_barrier_eV": {"HSE06": "over 2.5", "DD-r²SCAN": "over 2.5", "HISS": "over 2.5", "r²SCAN": "over 2.5"}, "emitted_light_eV": {"HSE06": 3.66, "DD-r²SCAN": 4.18, "HISS": 4.04, "r²SCAN": 3.64}, "its_width_at_0_K_eV": {"HSE06": 0.53, "DD-r²SCAN": 0.54, "HISS": 0.55, "r²SCAN": 0.52}, "absorbed_light_that_frees_the_carrier_eV": {"DD-r²SCAN": 6.47, "HISS": 6.42}, "doubts_on_the_cross_section": "In HSE06 the capture releases over three times its relaxation energy, where one vibration gives far too little, and other routes usually take over. The coupling along the line is very weak, as it is where symmetry forbids it, so other vibrations, or a band just past the edge, may carry the capture. An attractive centre often captures much faster through its hydrogen-like states.", "direct_multiphonon_cross_section_at_300_K_cm²": {"HSE06": "under 1e-24", "DD-r²SCAN": "under 1e-24", "HISS": "under 1e-24", "r²SCAN": "under 1e-24"}, "in_HSE06": {"coupling_eV_per_u½Å": 0.0022, "coupling_taken_at": "Sb_N(+5)", "Sommerfeld_factor_at_300_K": 65.0}}, "hole_capture": {"reaction": "Sb_N(+5) + h⁺ → Sb_N(+6)", "centre": "repulsive", "energy_released_eV": {"HSE06": 0.83, "DD-r²SCAN": 1.29, "HISS": 1.37, "r²SCAN": 0.18}, "barrier_on_the_curves_eV": {"HSE06": 0.01, "DD-r²SCAN": 0.01, "HISS": 0.01}, "Marcus's_barrier_eV": {"HSE06": 0.02, "DD-r²SCAN": 0.01, "HISS": 0.01, "r²SCAN": 0.18}, "emitted_light_eV": {"DD-r²SCAN": 0.18, "HISS": 0.2}, "absorbed_light_that_frees_the_carrier_eV": {"HSE06": 1.93, "DD-r²SCAN": 2.46, "HISS": 2.58, "r²SCAN": 1.26}, "doubts_on_the_cross_section": "The coupling along the line is very weak, as it is where symmetry forbids it, so other vibrations, or a band just past the edge, may carry the capture. A point charge overstates the repulsion of so heavy or weakly screened a carrier.", "direct_multiphonon_cross_section_at_300_K_cm²": {"HSE06": "under 1e-24", "DD-r²SCAN": "under 1e-24", "HISS": "under 1e-24", "r²SCAN": "under 1e-24"}, "in_HSE06": {"coupling_eV_per_u½Å": 0.0016, "coupling_taken_at": "Sb_N(+6)", "Sommerfeld_factor_at_300_K": 6e-12}}, "agreement_between_methods": {"the_level_lies": {"in the gap's lower half": "HSE06, DD-r²SCAN, HISS and r²SCAN"}, "the_lower_barrier_on_the_curves_is": {"the hole's": "HSE06, DD-r²SCAN, HISS and r²SCAN"}, "the_electron's_capture_is": {"inverted": "HSE06, DD-r²SCAN, HISS and r²SCAN"}, "the_hole's_capture_is": {"not inverted": "HSE06 and r²SCAN", "inverted": "DD-r²SCAN and HISS"}, "range_of_λ_among_the_hybrids_as_percent_of_its_mean": 10}, "atoms_in_HSE06": {"orbital_that_takes_the_carrier": "By Löwdin's projections at x = 0.5 and one k-point, which can make like atoms differ, it has 39% on Sb1 (mostly p), 9% on Al2 (mostly p), 9% on Al3 (mostly p), 8% on N4 (mostly p), 7% on N5 (mostly p) and 5% on N8 (mostly p), and 3% on the half of the atoms that is furthest from the defect.", "bonds_and_near_distances_that_change_most_Å_from_+6_to_+5": ["N4–Sb1 2.074 → 2.247", "N5–Sb1 2.075 → 2.241", "N4–Al1 2.217 → 2.067", "N5–Al1 2.207 → 2.066", "Al1–Al6 2.625 → 2.748", "Al1–N2 1.955 → 2.067"], "columns": "atom | place at x = 0, in Å from the defect's middle | move to x = 1, in Å | moments at x = 0 and 1, in μB | Bader charges likewise", "nearest_atoms": ["Sb1 | 0.24 -0.14 -0.57 | 0.19 -0.11 0.00 | 0.00 0.39 | 1.47 0.87", "Al1 | -1.59 0.92 1.04 | 0.09 -0.06 -0.12 | 0.00 0.01 | 2.49 2.49", "N1 | -0.26 0.15 2.06 | 0.02 -0.01 0.00 | 0.00 0.00 | -2.41 -2.41", "N2 | -1.73 2.67 1.90 | 0.00 0.00 0.00 | 0.00 0.00 | -2.51 -2.51", "N3 | -3.18 0.15 1.90 | 0.00 0.00 0.00 | 0.00 0.00 | -2.51 -2.51", "N4 | -1.75 -0.72 -0.43 | -0.03 0.03 0.02 | 0.00 0.07 | -2.21 -2.28", "N5 | -0.25 1.87 -0.43 | -0.03 0.00 0.02 | 0.00 0.06 | -2.21 -2.28", "N6 | -0.15 0.09 -2.62 | 0.02 -0.01 0.03 | 0.00 0.00 | -2.22 -2.20", "Al2 | 3.16 0.27 0.23 | -0.08 0.03 -0.04 | 0.00 0.09 | 2.42 2.40", "Al3 | 1.35 -2.90 0.24 | -0.07 0.07 -0.04 | 0.00 0.08 | 2.42 2.41", "Al4 | -1.81 3.01 -0.04 | -0.01 0.00 0.02 | 0.00 0.01 | 2.48 2.48", "Al5 | -3.50 0.06 -0.05 | -0.02 0.01 0.03 | 0.00 0.01 | 2.48 2.48", "N7 | -3.25 1.87 -0.46 | -0.02 0.01 0.00 | 0.00 0.00 | -2.48 -2.48", "Al6 | -3.37 1.94 2.67 | 0.02 -0.01 -0.03 | 0.00 0.00 | 2.48 2.48", "N8 | 2.86 1.91 -0.49 | 0.04 0.08 0.00 | 0.00 0.06 | -2.46 -2.47"]}, "curves_in_HSE06": {"columns": "x | Q in u½Å | the cell's energy in eV above its own minimum, of Sb_N(+6) | of Sb_N(+5). Brackets mark a point that the curve leaves out, as one charge's electrons are changing their state there or before it, and a dash one that wasn't obtained.", "points": ["-1.58 | -4.54 | 2.609 | –", "-1.18 | -3.38 | 1.411 | –", "-0.79 | -2.26 | 0.612 | (2.692)", "-0.40 | -1.13 | 0.149 | 1.774", "0.00 | 0.00 | 0.000 | 0.907", "0.25 | 0.72 | 0.057 | 0.509", "0.50 | 1.43 | 0.222 | 0.226", "0.75 | 2.15 | 0.490 | 0.056", "1.00 | 2.87 | 0.855 | 0.000", "1.39 | 4.00 | 1.615 | 0.140", "1.82 | 5.21 | 2.658 | 0.602", "2.25 | 6.44 | 3.932 | 1.404", "2.69 | 7.72 | (5.447) | 2.604"]}, "host_crystal": {"primitive_cell_Å": ["3.1071 0.0000 0.0000", "-1.5536 2.6908 0.0000", "0.0000 0.0000 4.9789"], "supercell_matrix": [[-4, 0, 0], [1, -2, 2], [2, 5, 0]], "nearest_image_Å": 12.4, "means_over_directions_in_r²SCAN": {"optical_permittivity": 4.24, "static_permittivity": 8.23, "mean_longitudinal_optical_phonon_meV": 113}, "masses_of_one_band_and_valley_in_HSE06": {"electron": {"density_of_states": 0.3, "harmonic_mean": 0.3}, "hole": {"density_of_states": 1.6, "harmonic_mean": 0.64}}}, "notes_on_the_results": {"notes_with_values_in_HSE06_unless_they_name_another_method": ["Sb_N(+5) is never the lowest charge (a negative U), by at least 0.12 eV: +6 and +3 are equal at 0.71 eV from the valence band's edge.", "In HSE06, DD-r²SCAN, HISS and r²SCAN the charge correction of Sb_N(+6) is large or fits poorly, so the level is less sure.", "In HSE06, DD-r²SCAN, HISS and r²SCAN the charge correction of Sb_N(+5) is large or fits poorly, so the level is less sure."]}, "run_times": ["HSE06 relaxation and search for lower electronic states in our DFT code, 3 runs (160 atoms): 15 to 20 s each on one H100.", "HSE06 in our DFT code: both charges' relaxations, the points of both curves, and the searches for lower electronic states (160 atoms): 117 s on one H100.", "HSE06 relaxation of the perfect supercell, and band edges in the primitive cell, in our DFT code (160 atoms): 16 s on one H200.", "HSE06 electron–phonon couplings with the band edges in our DFT code (160 atoms): 76 s on one H100.", "DD-r²SCAN in our DFT code: both charges' relaxations, the points of both curves, and the searches for lower electronic states (160 atoms): 161 s on one H100.", "DD-r²SCAN relaxation of the perfect supercell, and band edges in the primitive cell, in our DFT code (160 atoms): 17 s on one H200.", "HISS in our DFT code: both charges' relaxations, the points of both curves, and the searches for lower electronic states (160 atoms): 143 s on one H100.", "HISS relaxation of the perfect supercell, and band edges in the primitive cell, in our DFT code (160 atoms): 34 s on one H200.", "r²SCAN in our DFT code: both charges' relaxations, the points of both curves, and the searches for lower electronic states (160 atoms): 440 s on 32 vCPUs (AMD EPYC 9755).", "r²SCAN relaxation of the perfect supercell, and band edges in the primitive cell, in our DFT code (160 atoms): 12 s on one H200."]}